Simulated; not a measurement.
{"formula": "YRh2B2C", "space_group": "I4/mmm", "property": "surface energy and work function", "of": {"face": "(0 0 1)", "terminations": ["B, with 2 Rh at 1.09 Å beneath it as cut", "YC, with B at 1.50 Å beneath it as cut"]}, "method": {"name": "r²SCAN on a slab", "program": "dft", "known_error": "In our r²SCAN tests, work functions were 0.2 eV too low on average and up to 0.7 (37 faces of 16 crystals), and five elements' mean surface energies within 21% of measurement; compounds' are untested."}, "notes": ["The surface stress is rough: in our test on one face of a metal, it went from 0.8 to 1.9 N/m with the mesh and the thickness.", "The slab's two sides differ, so its energy and stress are their means, and any pair of numbers is in the order of the terminations.", "The slab is bare and stoichiometric. A learned potential (PET-OMat) chose its cut and starting positions, from which r²SCAN relaxed it, with its middle held. A reconstruction may have been missed, and no other thickness was tried."], "values": {"mean_surface_energy_J_per_m2": 2.01, "work_function_eV": [5.58, 3.69], "mean_tensile_surface_stress_averaged_over_directions_N_per_m": 1.4, "outer_atoms_move_out_from_slab_middle_A": [{"B": -0.35}, {"Y": -0.06, "C": 0.1}]}, "structure": {"cell": {"a": 3.766, "c": 10.359}, "sites": [["Y", "2a", 0, 0, 0], ["Rh", "4d", 0, 0.5, 0.25], ["B", "4e", 0, 0, 0.3557], ["C", "2b", 0, 0, 0.5]], "relaxed_in": "r²SCAN", "starting_structure": "a calculated one from the Materials Project", "slab": {"atoms": 18, "thickness_A": 15.5, "surface_cell": {"a": 3.77, "b": 3.77, "gamma": 90.0}}}, "ground_state": {"method": "r²SCAN", "program": "dft", "energy_above_hull_meV_per_atom": 0, "magnetic_order": "none"}, "notes_on_the_results": {"notes": ["The cut breaks 28.2 Y–Rh (3.20 Å) and 7.1 B–C (1.49 Å) bonds per nm², besides 28.2 Y–B (3.05 Å) contacts, for the two new faces together."]}, "run_times": {"this_property": ["The learned potential PET-OMat, first guess at the structure, which DFT may not use (6 atoms): 8 s on 4 vCPUs (AMD EPYC).", "The learned potential PET-OMat, screening and relaxations of candidate slabs, 3 runs (at most 112 atoms): from 46 s (1 face) to 4.0 min (12 faces) on 16 vCPUs, summing to 5.6 min.", "r²SCAN relaxation in a fixed cell, 4 runs (cell with vacuum): from 15 s (18 atoms, 100 k-points, 5 steps) to 78 s (24 atoms, 100 k-points, 6 steps) on 16 vCPUs (AMD EPYC), summing to 3.1 min.", "r²SCAN single point, 5 runs: from 14 s (18 atoms, 225 k-points, cell with vacuum) to 6.0 min (48 atoms, 80 k-points, cell with vacuum) on 16 vCPUs (AMD EPYC), summing to 8.4 min.", "r²SCAN single point, 3 runs (6 atoms): from 39 s (2,925 k-points) to 65 s (3,080 k-points) on 4 vCPUs (AMD EPYC), summing to 2.7 min.", "Together these used 4.7 vCPU-hours.", "These runs were for 4 cuts of its faces together."]}}